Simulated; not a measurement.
{"formula": "CrCoIr2", "space_group": "Amm2", "property": "magnetic ground state among collinear orders", "method": {"name": "r²SCAN", "program": "dft", "known_error": "On metals of V to Ni other than oxides and halides in our tests, it told rightly whether a magnet has a net moment or is an antiferromagnet in 82 of 96, made strong magnets' net moments 14% too large on average, and gave moments to 13 of 22 that have no magnetic order. Its competing phases and elements may have used any of our builds. Put on one zero, their energies agreed within 0.13 meV per atom in nine of ten, but about one magnetic run in fifty ended in another state."}, "notes": ["The moments are spins alone, and a site's is that within a sphere whose radius is about 0.4 of its atom's shortest bond.", "A label such as Cr1 counts that element's sites, in the structure's order.", "The values with spin–orbit coupling rest on a further run, with no atom moved and the spins started along c. All the others leave it out.", "Moments that are too large can reverse the polarisation's sign, as they do in iron.", "r²SCAN puts the magnetic metals Cr, Fe and Co too low in energy beside many of their compounds, so one that has been made can seem unstable, most of all where that element is among its competing phases.", "In our tests r²SCAN made most magnetic metals' net moments too large, a few by over half. A weak moment can be several times too large, and even a large one may not be real."], "caution": "Some of these results are doubtful; see the notes after them.", "values": {"magnetic_order": "ferrimagnetic", "kind_of_order_is_decided_in_this_method": true, "net_moment_μB_per_formula_unit": 0.25, "magnetisation_T": 0.056, "site_moments_μB": {"Cr1": -2.46, "Cr2": -2.53, "Co": 1.99, "Ir1": 0.49, "Ir2": 0.53, "Ir3": 0.48}, "spin_polarisation_at_fermi_level_percent": -28, "with_spin_orbit": {"sizes_of_spin_moments_μB": {"Cr": 2.46, "Co": 1.98, "Ir": 0.48}, "net_spin_moment_μB_per_formula_unit": 0.28}, "without_it_on_the_same_k_points": {"sizes_of_spin_moments_μB": {"Cr": 2.48, "Co": 1.99, "Ir": 0.5}, "net_spin_moment_μB_per_formula_unit": 0.31}, "list_of_orders": [{"order": "the ground state's order (spins opposed in all of the Co–Cr2 pairs at 2.63 Å, all of the Co–Cr1 pairs at 2.68 Å and none of the Cr1–Cr2 pairs at 3.75 Å)", "energy_meV_per_magnetic_atom": 0}, {"order": "spins opposed in all of the Co–Cr2 pairs at 2.63 Å, half of the Co–Cr1 pairs at 2.68 Å and 2/3 of the Cr1–Cr2 pairs at 3.75 Å", "energy_meV_per_magnetic_atom": 108}, {"order": "spins opposed in none of the Co–Cr2 pairs at 2.63 Å, half of the Co–Cr1 pairs at 2.68 Å and 1/3 of the Cr1–Cr2 pairs at 3.75 Å", "energy_meV_per_magnetic_atom": 109}]}, "structure": {"cell": {"a": 4.236, "b": 5.344, "c": 9.286}, "sites": [["Cr", "2a", 0, 0, 0], ["Cr", "2b", 0.5, 0, 0.3337], ["Co", "4d", 0, 0.2511, 0.2495], ["Ir", "2a", 0, 0, 0.4968], ["Ir", "2b", 0.5, 0, 0.8354], ["Ir", "4e", 0.5, 0.2478, 0.0889]], "relaxed_in": "r²SCAN", "starting_structure": "a calculated one from the Open Quantum Materials Database"}, "ground_state": {"method": "r²SCAN", "program": "dft", "energy_above_hull_meV_per_atom": 63}, "notes_on_the_results": {"notes": ["By their coarse meshes of k-points, the list's energies can be several meV off.", "The polarisation is averaged over about 0.1 eV, and is negative since it favours the minority spin.", "Another structure of this formula, one from OQMD in space group Pmmn, lies 12 meV per atom below the crystal.", "Spins are opposed in all of the Co–Cr2 pairs at 2.63 Å and in none of the Co–Co pairs at 2.66 Å.", "This is the lowest state found from 28 collinear starts. The list's distances and energies, per Cr or Co atom, are from rougher runs with fewer k-points, on one structure close to the final one. With the two compared states relaxed and with the full k-points, this state lies 174 meV per Cr or Co atom below parallel spins. The list leaves out further states, from +153 up.", "In the relaxed state with parallel spins, an ion's moment is under half of its size here, so that difference isn't a coupling of the spins."]}}